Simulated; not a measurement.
{"formula": "BaSn2O2(OH)2", "space_group": "P2_1/m", "property": "band gap under pressure", "method": {"name": "r²SCAN+rVV10, from cells of slightly less and more volume with the shape and atoms relaxed, at 0 K", "program": "dft", "known_error": "In our tests of r²SCAN on nine mostly stiff crystals without moments, the gap's dE/d ln V was on average 1.0 eV from the measured one and its dE/dP 7 meV per GPa, though a soft crystal's error per GPa can be many times that."}, "notes": ["Its molecules, chains or layers are only weakly bound to one another, so the modulus, and any slope per GPa, is rough.", "The slopes leave out spin–orbit coupling, which can change them.", "The remaining notes are on the crystal's structure and ground state.", "The gap in r²SCAN+rVV10 is typically 20 to 30% too narrow, by our tests."], "caution": "Some of these results are doubtful; see the notes after them.", "values": {"gap_slope_with_pressure_meV_per_GPa": null, "gap_slope_with_log_volume_eV": null, "least_direct_gap_slope_with_log_volume_eV": null, "hydrostatic_bulk_modulus_GPa": 29.8}, "structure": {"cell": {"a": 7.181, "b": 5.731, "c": 7.514, "beta": 108.46}, "sites": [["Ba", "2e", 0.191, 0.25, 0.4351], ["Sn", "2e", 0.0873, 0.25, 0.8927], ["Sn", "2e", 0.6475, 0.25, 0.1425], ["O", "2e", 0.5289, 0.25, 0.3593], ["O", "2e", 0.7942, 0.25, 0.7081], ["O", "4f", 0.1466, 0.5013, 0.7247], ["H", "2e", 0.6348, 0.25, 0.4805], ["H", "2e", 0.7042, 0.25, 0.7808]], "relaxed_in": "r²SCAN+rVV10", "starting_structure": "a measured one from the Crystallography Open Database"}, "ground_state": {"method": "r²SCAN+rVV10", "program": "dft", "energy_above_hull_meV_per_atom": 30, "band_gap_eV": 2.2, "band_gap_with_spin_orbit_eV": 2.2, "magnetic_order": "none"}, "notes_on_the_results": {"notes": ["With 2% less and more volume (steps of 0.02 in ln V), and the shape and atoms relaxed, the pressure changes by +0.64 and −0.55 GPa, which is a bulk modulus of 29.8 GPa. Each 1% of volume changes a by 0.26%, b by 0.22% and c by 0.35%, and the angles too.", "The r²SCAN+rVV10 gap changes by −51 meV when squeezed and by +59 meV when stretched. Those make no single slope. The squeezed side alone gives a dE/d ln V of 2.53 eV and the stretched side 2.93, and neither counts as a result.", "The least direct gap changes by −46 meV when squeezed and by +27 meV when stretched. Those make no single slope. The squeezed side alone gives a dE/d ln V of 2.29 eV and the stretched side 1.33, and neither counts as a result.", "The remaining notes are on the crystal's structure and ground state.", "The crystal's relaxation began in space group P2_1 with 18 atoms in the primitive cell, and ended within 0.03 Å of the higher symmetry of space group P2_1/m."]}, "run_times": {"this_property": ["r²SCAN+rVV10 relaxation in a fixed cell, 9 runs (18 atoms, 150 k-points): from 19 s (1 step) to 55 s (6 steps) on 16 vCPUs (AMD EPYC), summing to 5.8 min.", "r²SCAN+rVV10 single point with band energies, 3 runs (18 atoms, 36 k-points): from 9 s (bands at 28 k-points) to 11 s (bands at 51 k-points) on 16 vCPUs (AMD EPYC), summing to 29 s.", "Together these used 1.7 vCPU-hours."]}}